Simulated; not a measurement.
{"series": "Br on Te in CdTe", "what_changes": "the dopant's concentration, and with it the shape of its ordered array", "about": "These values are gathered from the members' own records, and the series may have further members that aren't given here. A pair of members is compared in the methods that have both. The methods disagree on it if two put it in opposite orders, each by more than any stated margin, and it's otherwise too close to tell if one is within that margin. Signs are counted likewise. A percentage is null where the mean size is within the margin. Agreement between methods doesn't show that they're right.", "quantities": [{"quantity": "free electrons for each dopant, with holes negative", "methods_and_checks": ["Plane-wave PAW calculations in VASP 6.6.1 (our patched build) of ordered supercells with the undoped lattice, on r²SCAN's structures (with rVV10 in a layered host), with no spin–orbit coupling. Our own script unfolds their bands onto the host's."], "members": [{"member": "1.56% of the Te sites (2.3×10²⁰ cm⁻³)", "r²SCAN": 1.0, "TASK": 1.0, "LAK": 1.0}, {"member": "3.12% of the Te sites (4.5×10²⁰ cm⁻³)", "note": "In HSE06, r²SCAN, TASK and LAK its effect on the Fermi level is uncertain.", "HSE06": 1.0, "r²SCAN": 1.0, "TASK": 1.0, "LAK": 1.0}, {"member": "6.25% of the Te sites (9.0×10²⁰ cm⁻³)", "note": "In HSE06, r²SCAN, TASK and LAK its effect on the Fermi level is uncertain.", "HSE06": 1.0, "r²SCAN": 1.0, "TASK": 1.0, "LAK": 1.0}], "agreement": {"margin": 0.15, "all methods": {"on_each_member's_sign": {"agree": 3, "disagree": 0}, "on_each_pair's_order": {"agree": 0, "disagree": 0, "too_close_to_tell": 3}}, "TASK against r²SCAN": {"on_each_member's_sign": {"agree": 3, "disagree": 0}, "on_each_pair's_order": {"agree": 0, "disagree": 0, "too_close_to_tell": 3}, "mean_difference": 0.0, "mean_absolute_difference_as_percent_of_the_mean_size": 0.0, "mean_absolute_difference_in_changes_between_members_as_percent_of_their_mean_size": null}, "LAK against r²SCAN": {"on_each_member's_sign": {"agree": 3, "disagree": 0}, "on_each_pair's_order": {"agree": 0, "disagree": 0, "too_close_to_tell": 3}, "mean_difference": 0.0, "mean_absolute_difference_as_percent_of_the_mean_size": 0.0, "mean_absolute_difference_in_changes_between_members_as_percent_of_their_mean_size": null}, "HSE06 against r²SCAN": {"on_each_member's_sign": {"agree": 2, "disagree": 0}, "on_each_pair's_order": {"agree": 0, "disagree": 0, "too_close_to_tell": 1}, "mean_difference": 0.0, "mean_absolute_difference_as_percent_of_the_mean_size": 0.0, "mean_absolute_difference_in_changes_between_members_as_percent_of_their_mean_size": null}}}, {"quantity": "the change in the gap between the host's band edges, at the undoped lattice, in eV", "methods_and_checks": ["Plane-wave PAW calculations in VASP 6.6.1 (our patched build) of ordered supercells with the undoped lattice, on r²SCAN's structures (with rVV10 in a layered host), with no spin–orbit coupling. Our own script unfolds their bands onto the host's. None of these functionals has the carriers' dynamical screening, which narrows a real doped crystal's gap, and only the hybrid has part of their exchange. The gap's narrowing by carriers missed our check: for Si in β-Ga₂O₃ and Zn in GaAs, HSE06 gave only about 12% of that inferred from measurements, and the meta-GGAs about 5%. For 11 isovalent dopants in tetrahedral hosts and In₂O₃, HSE06's change of gap, with the lattice free, always had the measured sign, and a median error of 0.02 eV, or 18% (15 to 34% in the meta-GGAs). It missed our check on the differences between one host's dopants. The array's shape matters. For 147 dopants in two shapes of cell, scaled to one concentration, r²SCAN's change of gap differed by a median of 0.012 eV (28% of it), and for one in ten by over 0.04 eV, or more than its own size. The edges are the host's own, at Γ and at Γ, and each is the mean of any states that the dopant splits, at one k-point of the cell. Its own states, a split-off one or another valley may lie further into the gap."], "members": [{"member": "1.56% of the Te sites (2.3×10²⁰ cm⁻³)", "r²SCAN": -0.037, "TASK": -0.041, "LAK": -0.043}, {"member": "3.12% of the Te sites (4.5×10²⁰ cm⁻³)", "note": "In HSE06, r²SCAN, TASK and LAK its effect on the Fermi level is uncertain.", "HSE06": -0.086, "r²SCAN": -0.052, "TASK": -0.061, "LAK": -0.06}, {"member": "6.25% of the Te sites (9.0×10²⁰ cm⁻³)", "note": "In HSE06, r²SCAN, TASK and LAK its effect on the Fermi level is uncertain.", "HSE06": -0.126, "r²SCAN": -0.086, "TASK": -0.102, "LAK": -0.097}], "agreement": {"margin": 0.01, "all methods": {"on_each_member's_sign": {"agree": 3, "disagree": 0}, "on_each_pair's_order": {"agree": 3, "disagree": 0}}, "TASK against r²SCAN": {"on_each_member's_sign": {"agree": 3, "disagree": 0}, "on_each_pair's_order": {"agree": 3, "disagree": 0}, "mean_difference": -0.00967, "mean_absolute_difference_as_percent_of_the_mean_size": 16.6, "mean_absolute_difference_in_changes_between_members_as_percent_of_their_mean_size": 24.5}, "LAK against r²SCAN": {"on_each_member's_sign": {"agree": 3, "disagree": 0}, "on_each_pair's_order": {"agree": 3, "disagree": 0}, "mean_difference": -0.00833, "mean_absolute_difference_as_percent_of_the_mean_size": 14.3, "mean_absolute_difference_in_changes_between_members_as_percent_of_their_mean_size": 10.2}, "HSE06 against r²SCAN": {"on_each_member's_sign": {"agree": 2, "disagree": 0}, "on_each_pair's_order": {"agree": 1, "disagree": 0}, "mean_difference": -0.037, "mean_absolute_difference_as_percent_of_the_mean_size": 53.6, "mean_absolute_difference_in_changes_between_members_as_percent_of_their_mean_size": 17.6}}}, {"quantity": "the change in the gap once the lattice is free, in eV", "methods_and_checks": ["Plane-wave PAW calculations in VASP 6.6.1 (our patched build) of ordered supercells with the undoped lattice, on r²SCAN's structures (with rVV10 in a layered host), with no spin–orbit coupling. Our own script unfolds their bands onto the host's. None of these functionals has the carriers' dynamical screening, which narrows a real doped crystal's gap, and only the hybrid has part of their exchange. The gap's narrowing by carriers missed our check: for Si in β-Ga₂O₃ and Zn in GaAs, HSE06 gave only about 12% of that inferred from measurements, and the meta-GGAs about 5%. For 11 isovalent dopants in tetrahedral hosts and In₂O₃, HSE06's change of gap, with the lattice free, always had the measured sign, and a median error of 0.02 eV, or 18% (15 to 34% in the meta-GGAs). It missed our check on the differences between one host's dopants. The array's shape matters. For 147 dopants in two shapes of cell, scaled to one concentration, r²SCAN's change of gap differed by a median of 0.012 eV (28% of it), and for one in ten by over 0.04 eV, or more than its own size. The edges are the host's own, at Γ and at Γ, and each is the mean of any states that the dopant splits, at one k-point of the cell. Its own states, a split-off one or another valley may lie further into the gap. To that is added the undoped host's change of gap, in r²SCAN, under the strain that would free the doped cell."], "members": [{"member": "1.56% of the Te sites (2.3×10²⁰ cm⁻³)", "r²SCAN": -0.046, "TASK": -0.051, "LAK": -0.052}, {"member": "3.12% of the Te sites (4.5×10²⁰ cm⁻³)", "note": "In HSE06, r²SCAN, TASK and LAK its effect on the Fermi level is uncertain.", "HSE06": -0.102, "r²SCAN": -0.069, "TASK": -0.077, "LAK": -0.076}, {"member": "6.25% of the Te sites (9.0×10²⁰ cm⁻³)", "note": "In HSE06, r²SCAN, TASK and LAK its effect on the Fermi level is uncertain.", "HSE06": -0.151, "r²SCAN": -0.111, "TASK": -0.127, "LAK": -0.122}], "agreement": {"margin": 0.01, "all methods": {"on_each_member's_sign": {"agree": 3, "disagree": 0}, "on_each_pair's_order": {"agree": 3, "disagree": 0}}, "TASK against r²SCAN": {"on_each_member's_sign": {"agree": 3, "disagree": 0}, "on_each_pair's_order": {"agree": 3, "disagree": 0}, "mean_difference": -0.00967, "mean_absolute_difference_as_percent_of_the_mean_size": 12.8, "mean_absolute_difference_in_changes_between_members_as_percent_of_their_mean_size": 16.9}, "LAK against r²SCAN": {"on_each_member's_sign": {"agree": 3, "disagree": 0}, "on_each_pair's_order": {"agree": 3, "disagree": 0}, "mean_difference": -0.008, "mean_absolute_difference_as_percent_of_the_mean_size": 10.6, "mean_absolute_difference_in_changes_between_members_as_percent_of_their_mean_size": 7.7}, "HSE06 against r²SCAN": {"on_each_member's_sign": {"agree": 2, "disagree": 0}, "on_each_pair's_order": {"agree": 1, "disagree": 0}, "mean_difference": -0.0365, "mean_absolute_difference_as_percent_of_the_mean_size": 40.6, "mean_absolute_difference_in_changes_between_members_as_percent_of_their_mean_size": 16.7}}}, {"quantity": "the Fermi level's depth into the conduction band, in eV", "methods_and_checks": ["Plane-wave PAW calculations in VASP 6.6.1 (our patched build) of ordered supercells with the undoped lattice, on r²SCAN's structures (with rVV10 in a layered host), with no spin–orbit coupling. Our own script unfolds their bands onto the host's. The rise of the absorption edge, or of the Fermi level over the valence edge, missed our check: for 10 donors in oxides and GaN, HSE06's was always above the measured one, by a median of 0.24 eV, or 82%, and the meta-GGAs' by 0.23 to 0.29 eV. It had the right order in 39 of the 41 pairs of one lab's samples that differ by over 0.05 eV. Between two shapes of cell, for 120 donors and acceptors in r²SCAN, the dopant's effect on the Fermi level differed by a median of 0.006 eV (2% of its depth), and for one in ten by over 0.04 eV (9%). Its effect on the mass differed by under 4% of the mass for nine in ten."], "members": [{"member": "1.56% of the Te sites (2.3×10²⁰ cm⁻³)", "r²SCAN": 0.749, "TASK": 0.641, "LAK": 0.712}, {"member": "3.12% of the Te sites (4.5×10²⁰ cm⁻³)", "note": "In HSE06, r²SCAN, TASK and LAK its effect on the Fermi level is uncertain.", "HSE06": 1.013, "r²SCAN": 0.97, "TASK": 0.856, "LAK": 0.926}, {"member": "6.25% of the Te sites (9.0×10²⁰ cm⁻³)", "note": "In HSE06, r²SCAN, TASK and LAK its effect on the Fermi level is uncertain.", "HSE06": 1.195, "r²SCAN": 1.125, "TASK": 1.025, "LAK": 1.074}], "agreement": {"margin": 0.03, "all methods": {"on_each_member's_sign": {"agree": 3, "disagree": 0}, "on_each_pair's_order": {"agree": 3, "disagree": 0}}, "TASK against r²SCAN": {"on_each_member's_sign": {"agree": 3, "disagree": 0}, "on_each_pair's_order": {"agree": 3, "disagree": 0}, "mean_difference": -0.107, "mean_absolute_difference_as_percent_of_the_mean_size": 11.3, "mean_absolute_difference_in_changes_between_members_as_percent_of_their_mean_size": 3.7}, "LAK against r²SCAN": {"on_each_member's_sign": {"agree": 3, "disagree": 0}, "on_each_pair's_order": {"agree": 3, "disagree": 0}, "mean_difference": -0.044, "mean_absolute_difference_as_percent_of_the_mean_size": 4.6, "mean_absolute_difference_in_changes_between_members_as_percent_of_their_mean_size": 3.7}, "HSE06 against r²SCAN": {"on_each_member's_sign": {"agree": 2, "disagree": 0}, "on_each_pair's_order": {"agree": 1, "disagree": 0}, "mean_difference": 0.0565, "mean_absolute_difference_as_percent_of_the_mean_size": 5.4, "mean_absolute_difference_in_changes_between_members_as_percent_of_their_mean_size": 17.4}}}, {"quantity": "the electrons' optical mass, in free electron masses", "methods_and_checks": ["Plane-wave PAW calculations in VASP 6.6.1 (our patched build) of ordered supercells with the undoped lattice, on r²SCAN's structures (with rVV10 in a layered host), with no spin–orbit coupling. Our own script unfolds their bands onto the host's. The masses missed our check against measured plasma energies: for 10 pairs of host and dopant, HSE06's median error was 32%, and the meta-GGAs' 19 to 34%. In HSE06, Mo in In₂O₃ got no mass, and counts as a miss. P in Ge was within 1%, Sn in In₂O₃ about 10% too light, C in GaAs 45% too heavy, and Nb in SrTiO₃ 65% too light. Two labs' masses for Al in ZnO themselves differ by a factor of 1.8. Between two shapes of cell, for 120 donors and acceptors in r²SCAN, the dopant's effect on the Fermi level differed by a median of 0.006 eV (2% of its depth), and for one in ten by over 0.04 eV (9%). Its effect on the mass differed by under 4% of the mass for nine in ten."], "members": [{"member": "1.56% of the Te sites (2.3×10²⁰ cm⁻³)", "r²SCAN": 0.282, "TASK": 0.302, "LAK": 0.286}, {"member": "3.12% of the Te sites (4.5×10²⁰ cm⁻³)", "note": "In HSE06, r²SCAN, TASK and LAK its effect on the Fermi level is uncertain.", "HSE06": 0.35, "r²SCAN": 0.373, "TASK": 0.401, "LAK": 0.37}, {"member": "6.25% of the Te sites (9.0×10²⁰ cm⁻³)", "note": "In HSE06, r²SCAN, TASK and LAK its effect on the Fermi level is uncertain.", "HSE06": 0.363, "r²SCAN": 0.375, "TASK": 0.423, "LAK": 0.371}], "agreement": {"margin": 0.03, "all methods": {"on_each_member's_sign": {"agree": 3, "disagree": 0}, "on_each_pair's_order": {"agree": 2, "disagree": 0, "too_close_to_tell": 1}}, "TASK against r²SCAN": {"on_each_member's_sign": {"agree": 3, "disagree": 0}, "on_each_pair's_order": {"agree": 2, "disagree": 0, "too_close_to_tell": 1}, "mean_difference": 0.032, "mean_absolute_difference_as_percent_of_the_mean_size": 9.3, "mean_absolute_difference_in_changes_between_members_as_percent_of_their_mean_size": 30.1}, "LAK against r²SCAN": {"on_each_member's_sign": {"agree": 3, "disagree": 0}, "on_each_pair's_order": {"agree": 2, "disagree": 0, "too_close_to_tell": 1}, "mean_difference": -0.001, "mean_absolute_difference_as_percent_of_the_mean_size": 1.1, "mean_absolute_difference_in_changes_between_members_as_percent_of_their_mean_size": 8.6}, "HSE06 against r²SCAN": {"on_each_member's_sign": {"agree": 2, "disagree": 0}, "on_each_pair's_order": {"agree": 0, "disagree": 0, "too_close_to_tell": 1}, "mean_difference": -0.0175, "mean_absolute_difference_as_percent_of_the_mean_size": 4.7, "mean_absolute_difference_in_changes_between_members_as_percent_of_their_mean_size": null}}}, {"quantity": "the electrons' optical mass over that of the undoped host's rigid bands with as many, less one, in %", "methods_and_checks": ["Plane-wave PAW calculations in VASP 6.6.1 (our patched build) of ordered supercells with the undoped lattice, on r²SCAN's structures (with rVV10 in a layered host), with no spin–orbit coupling. Our own script unfolds their bands onto the host's. Between two shapes of cell, for 120 donors and acceptors in r²SCAN, the dopant's effect on the Fermi level differed by a median of 0.006 eV (2% of its depth), and for one in ten by over 0.04 eV (9%). Its effect on the mass differed by under 4% of the mass for nine in ten."], "members": [{"member": "1.56% of the Te sites (2.3×10²⁰ cm⁻³)", "r²SCAN": 3.0, "TASK": 2.0, "LAK": 4.0}, {"member": "3.12% of the Te sites (4.5×10²⁰ cm⁻³)", "note": "In HSE06, r²SCAN, TASK and LAK its effect on the Fermi level is uncertain.", "HSE06": 3.0, "r²SCAN": 4.0, "TASK": 2.0, "LAK": 4.0}, {"member": "6.25% of the Te sites (9.0×10²⁰ cm⁻³)", "note": "In HSE06, r²SCAN, TASK and LAK its effect on the Fermi level is uncertain.", "HSE06": 2.0, "r²SCAN": 2.0, "TASK": 1.0, "LAK": 2.0}], "agreement": {"margin": 8.0, "all methods": {"on_each_member's_sign": {"agree": 0, "disagree": 0, "too_close_to_tell": 3}, "on_each_pair's_order": {"agree": 0, "disagree": 0, "too_close_to_tell": 3}}, "TASK against r²SCAN": {"on_each_member's_sign": {"agree": 0, "disagree": 0, "too_close_to_tell": 3}, "on_each_pair's_order": {"agree": 0, "disagree": 0, "too_close_to_tell": 3}, "mean_difference": -1.33, "mean_absolute_difference_as_percent_of_the_mean_size": null, "mean_absolute_difference_in_changes_between_members_as_percent_of_their_mean_size": null}, "LAK against r²SCAN": {"on_each_member's_sign": {"agree": 0, "disagree": 0, "too_close_to_tell": 3}, "on_each_pair's_order": {"agree": 0, "disagree": 0, "too_close_to_tell": 3}, "mean_difference": 0.333, "mean_absolute_difference_as_percent_of_the_mean_size": null, "mean_absolute_difference_in_changes_between_members_as_percent_of_their_mean_size": null}, "HSE06 against r²SCAN": {"on_each_member's_sign": {"agree": 0, "disagree": 0, "too_close_to_tell": 2}, "on_each_pair's_order": {"agree": 0, "disagree": 0, "too_close_to_tell": 1}, "mean_difference": -0.5, "mean_absolute_difference_as_percent_of_the_mean_size": null, "mean_absolute_difference_in_changes_between_members_as_percent_of_their_mean_size": null}}}, {"quantity": "the rise of the vertical absorption edge with electrons, at the undoped lattice, in eV", "methods_and_checks": ["Plane-wave PAW calculations in VASP 6.6.1 (our patched build) of ordered supercells with the undoped lattice, on r²SCAN's structures (with rVV10 in a layered host), with no spin–orbit coupling. Our own script unfolds their bands onto the host's. None of these functionals has the carriers' dynamical screening, which narrows a real doped crystal's gap, and only the hybrid has part of their exchange. The rise of the absorption edge, or of the Fermi level over the valence edge, missed our check: for 10 donors in oxides and GaN, HSE06's was always above the measured one, by a median of 0.24 eV, or 82%, and the meta-GGAs' by 0.23 to 0.29 eV. It had the right order in 39 of the 41 pairs of one lab's samples that differ by over 0.05 eV."], "members": [{"member": "1.56% of the Te sites (2.3×10²⁰ cm⁻³)", "r²SCAN": 0.767, "TASK": 0.656, "LAK": 0.723}, {"member": "3.12% of the Te sites (4.5×10²⁰ cm⁻³)", "note": "In HSE06, r²SCAN, TASK and LAK its effect on the Fermi level is uncertain.", "HSE06": 1.017, "r²SCAN": 1.002, "TASK": 0.885, "LAK": 0.951}, {"member": "6.25% of the Te sites (9.0×10²⁰ cm⁻³)", "note": "In HSE06, r²SCAN, TASK and LAK its effect on the Fermi level is uncertain.", "HSE06": 1.187, "r²SCAN": 1.148, "TASK": 1.043, "LAK": 1.085}], "agreement": {"margin": 0.03, "all methods": {"on_each_member's_sign": {"agree": 3, "disagree": 0}, "on_each_pair's_order": {"agree": 3, "disagree": 0}}, "TASK against r²SCAN": {"on_each_member's_sign": {"agree": 3, "disagree": 0}, "on_each_pair's_order": {"agree": 3, "disagree": 0}, "mean_difference": -0.111, "mean_absolute_difference_as_percent_of_the_mean_size": 11.4, "mean_absolute_difference_in_changes_between_members_as_percent_of_their_mean_size": 3.1}, "LAK against r²SCAN": {"on_each_member's_sign": {"agree": 3, "disagree": 0}, "on_each_pair's_order": {"agree": 3, "disagree": 0}, "mean_difference": -0.0527, "mean_absolute_difference_as_percent_of_the_mean_size": 5.4, "mean_absolute_difference_in_changes_between_members_as_percent_of_their_mean_size": 5.0}, "HSE06 against r²SCAN": {"on_each_member's_sign": {"agree": 2, "disagree": 0}, "on_each_pair's_order": {"agree": 1, "disagree": 0}, "mean_difference": 0.027, "mean_absolute_difference_as_percent_of_the_mean_size": 2.5, "mean_absolute_difference_in_changes_between_members_as_percent_of_their_mean_size": 16.4}}}, {"quantity": "the lattice's mean linear strain over the dopants' density, in Å³", "methods_and_checks": [{"for": ["1.56% of the Te sites (2.3×10²⁰ cm⁻³)"], "about": "r²SCAN in VASP 6.6.1 (our patched build): the stress of an ordered supercell, relaxed at the undoped lattice, over the host's stiffness. Against measured lattices, for 17 dopants in Si, Ge, diamond, GaAs, GaSb and two oxides, the median error in the strain over the dopants' density was 0.25 Å³, or 9%, with every sign right, which passed our check. In those oxides, Nb's in SrTiO₃ was 1% too large, and Sn's in In₂O₃ 37% too small. It has no layered host."}, {"for": ["3.12% of the Te sites (4.5×10²⁰ cm⁻³)", "6.25% of the Te sites (9.0×10²⁰ cm⁻³)"], "about": "r²SCAN in VASP 6.6.1 (our patched build): the stress of an ordered supercell, relaxed at the undoped lattice, over the host's stiffness. Against measured lattices, for 17 dopants in Si, Ge, diamond, GaAs, GaSb and two oxides, the median error in the strain over the dopants' density was 0.25 Å³, or 9%, with every sign right, which passed our check. In those oxides, Nb's in SrTiO₃ was 1% too large, and Sn's in In₂O₃ 37% too small. It has no layered host. "}], "members": [{"member": "1.56% of the Te sites (2.3×10²⁰ cm⁻³)", "r²SCAN": 4.46}, {"member": "3.12% of the Te sites (4.5×10²⁰ cm⁻³)", "note": "In HSE06, r²SCAN, TASK and LAK its effect on the Fermi level is uncertain.", "r²SCAN": 3.68}, {"member": "6.25% of the Te sites (9.0×10²⁰ cm⁻³)", "note": "In HSE06, r²SCAN, TASK and LAK its effect on the Fermi level is uncertain.", "r²SCAN": 2.88}]}]}